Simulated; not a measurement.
{"formula": "Ac2GeCl2", "space_group": "P-3m1", "property": "phonon spectrum", "method": {"name": "harmonic phonons by finite displacements in r²SCAN+rVV10", "program": "The DFT code for the forces and phonopy 4.13 for the interpolation, with our own scripts for the force constants and sums", "known_error": "In our tests of r²SCAN on insulators without moments, the highest optical frequency at Γ, without any longitudinal shift, was typically 1.3% from the measured one (91 crystals) and the entropy at 298 K 1.2% (62), with nine in ten within about 6 and 4%, but one soft polar mode was 30% too low."}, "notes": ["The force constants are from frozen waves at 4 distinct wavevectors, on a superlattice that is at least 9 Å across.", "The LO–TO splitting is from Born charges and ε∞ found by perturbation theory with r²SCAN.", "On a superlattice under 10 Å across the displacements may be off by 5% or more, since it has few of the long waves on which they rest.", "The sums over the modes are given whether or not the crystal survives to each temperature, and leave out anharmonicity and thermal expansion.", "An instability between the calculated wavevectors could be missed, as could a weak one to a uniform strain.", "The Debye temperature is that of a Debye spectrum with the same mean frequency, and can lie far from the usual one, which rests on the sound waves.", "The dispersion's lines are in the reciprocal axes of the conventional cell, and run from Γ up to the wave that doubles the primitive cell. A point with * is interpolated, which is least sure for the lowest branches, and can make a real mode imaginary. At ζ = 0 the longitudinal modes have their shift for that direction. On a superlattice under 10 Å across, a low mode with * can be off by half or more, as one was in our test of HfVGe.", "The vibrations are calculated without spin–orbit coupling, which can shift them with such heavy atoms."], "caution": "The crystal's structure or ground state is in some doubt; see the notes after the results.", "values": {"has_imaginary_modes": false, "highest_frequency_cm-1": 203, "optical_frequencies_at_gamma_cm-1": [66, 66, 107, 119, 122, 122, 144, 144, 168, 187, 187, 191], "frequencies_at_zone_boundary_cm-1": {"A": [34, 34, 48, 58, 58, 88, 125, 125, 144, 144, 173, 184, 184, 187, 189], "L": [54, 60, 64, 67, 84, 112, 120, 130, 132, 135, 137, 154, 191, 191, 200], "M": [57, 63, 64, 68, 83, 109, 111, 128, 130, 134, 134, 165, 191, 193, 200]}, "dispersion_cm-1": {"(ζ, 0, 0)": {"ζ = 0": [0, 0, 0, 66, 66, 107, 119, 122, 144, 144, 168, 187, 187, 191, 191], "ζ = 1/8*": [24, 25, 36, 65, 71, 103, 119, 124, 140, 142, 157, 186, 188, 191, 196], "ζ = 1/4*": [44, 45, 64, 66, 81, 92, 120, 127, 131, 137, 145, 178, 189, 193, 200], "ζ = 3/8*": [54, 58, 64, 76, 81, 97, 118, 127, 130, 134, 137, 169, 190, 193, 201], "ζ = 1/2": [57, 63, 64, 68, 83, 109, 111, 128, 130, 134, 134, 165, 191, 193, 200]}, "(ζ, ζ, 0)": {"ζ = 0": [0, 0, 0, 66, 66, 107, 119, 122, 144, 144, 168, 187, 187, 191, 191], "ζ = 1/6*": [48, 50, 66, 76, 80, 89, 118, 127, 131, 134, 146, 174, 188, 194, 199], "ζ = 1/4*": [57, 62, 71, 75, 84, 97, 115, 124, 124, 137, 147, 160, 191, 194, 199], "ζ = 1/3*": [61, 65, 65, 83, 83, 98, 111, 124, 124, 147, 147, 147, 193, 193, 197], "ζ = 1/2": [57, 63, 64, 68, 83, 109, 111, 128, 130, 134, 134, 165, 191, 193, 200]}, "(0, 0, ζ)": {"ζ = 0": [0, 0, 0, 66, 66, 107, 122, 122, 144, 144, 168, 187, 187, 188, 191], "ζ = 1/8*": [12, 12, 16, 65, 65, 105, 122, 122, 144, 144, 168, 186, 186, 188, 191], "ζ = 1/4*": [23, 23, 30, 63, 63, 99, 123, 123, 144, 144, 170, 186, 186, 187, 190], "ζ = 3/8*": [31, 31, 42, 60, 60, 92, 125, 125, 144, 144, 172, 185, 185, 187, 189], "ζ = 1/2": [34, 34, 48, 58, 58, 88, 125, 125, 144, 144, 173, 184, 184, 187, 189]}}, "density_of_states": {"bin_width_cm-1": 20, "percent_of_modes": [0, 2, 10, 16, 9, 6, 23, 9, 5, 18, 2]}, "mean_frequency_cm-1": 121, "mean_frequency_by_element_cm-1": {"Ac": 78, "Ge": 138, "Cl": 157}, "debye_temperature_of_the_mean_frequency_K": 233, "widest_gap_cm-1": 0, "zero_point_energy_meV_per_atom": 22.6, "vibrational_free_energy_meV_per_atom": {"50 K": 22, "100 K": 16, "200 K": -10, "298 K": -48, "600 K": -206, "1000 K": -476}, "vibrational_entropy_J_per_K_mol_atoms": {"50 K": 6.2, "100 K": 16.8, "200 K": 31.7, "298 K": 41.2, "600 K": 58.3, "1000 K": 71.0}, "isochoric_heat_capacity_J_per_K_mol_atoms": {"50 K": 11.0, "100 K": 19.1, "200 K": 23.2, "298 K": 24.1, "600 K": 24.7, "1000 K": 24.9}, "isochoric_specific_heat_at_298_K_J_per_g_K": 0.202, "mean_on_site_force_constant_N_per_m": {"Ac": 93, "Ge": 85, "Cl": 55}, "rms_displacement_along_one_axis_at_298_K_Å": {"Ac": 0.09, "Ge": 0.089, "Cl": 0.112}, "rms_displacement_along_one_axis_at_0_K_Å": {"Ac": 0.033, "Ge": 0.043, "Cl": 0.058}, "rms_displacement_by_axis_at_298_K_Å": {"Ac": {"c": 0.093, "perpendicular to c": 0.088}, "Ge": {"c": 0.093, "perpendicular to c": 0.087}, "Cl": {"c": 0.113, "perpendicular to c": 0.111}}}, "structure": {"cell": {"a": 4.711, "c": 8.174}, "sites": [["Ac", "2d", "1/3", "2/3", 0.2101], ["Ge", "1a", 0, 0, 0], ["Cl", "2d", "1/3", "2/3", 0.6165]], "relaxed_in": "r²SCAN+rVV10", "starting_structure": "a calculated one from the Alexandria database"}, "ground_state": {"method": "r²SCAN+rVV10", "program": "dft", "energy_above_hull_meV_per_atom": 0, "magnetic_order": "none"}, "notes_on_the_results": {"notes": ["The optical frequencies at Γ are without the shift of the longitudinal modes, which takes none above the highest.", "The zone's boundary is listed only where a wave doubles the cell. The softest mode there has 85% of its kinetic energy on Ac and 11% on Ge, and moves the atoms mostly perpendicular to c.", "The spectrum has no gap wider than 6 cm⁻¹.", "The remaining notes are on the crystal's structure and ground state.", "At its size, the gap in r²SCAN+rVV10 is typically 20 to 40% too narrow, by our tests, and can be under half the real one."]}, "run_times": {"this_property": ["r²SCAN+rVV10 single point (5 atoms, 576 k-points): 56 s on 4 vCPUs (Intel Xeon).", "r²SCAN+rVV10 single point, 21 runs: from 32 s (5 atoms, 576 k-points) to 4.6 min (10 atoms, 288 k-points) on 16 vCPUs, summing to 55 min.", "r²SCAN DFPT permittivity and Born charges with their ground state (5 atoms, 196 k-points, 864-point k-mesh for the field's response in a reduced basis, 2,592-point k-mesh for the sum of the electric susceptibility): 3.6 min on 16 vCPUs (Intel Xeon).", "phonopy, phonon spectrum and thermal properties from given force constants (5 atoms): 2 s on 4 vCPUs (AMD EPYC).", "phonopy, phonon density of states from given force constants (5 atoms): 2 s on 4 vCPUs (AMD EPYC).", "phonopy, phonon dispersion from given force constants (5 atoms): 2 s on 4 vCPUs (AMD EPYC).", "Together these used 16 vCPU-hours."]}}